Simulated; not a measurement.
{"formula": "Cr3MnPd12", "space_group": "P4/mmm", "property": "orbital make-up of the electronic states", "method": {"name": "r²SCAN, with Löwdin's projections of the states", "program": "our DFT code", "known_error": "In our tests on 61 crystals, our DFT code and VASP agreed within 0.05 eV on a centre and 1 point on a share nine times in ten, but another choice of orbitals often changes a share by 10 to 60% of itself, and typically moves a centre by 0.1 eV, or by 0.3 for an early metal's d and 0.7 for a metal's p."}, "notes": ["Our DFT code projects the states on free atoms' orbitals, made orthogonal by Löwdin's method, and our own script averages over energy, so counts and shares are approximate.", "A shell's centre is the mean energy of the middle 80% of its filled states, over all its element's atoms, and its marks are the means around their 10% and 90% points. Its count includes its share of the bonds, so a formally empty shell has one too.", "Energies are from the Fermi level, and states are counted down to −12 eV, or −17 for Cr 3d. A shell may have gaps between its marks, so its centre is a mean and needn't be a level. Weight in a distant band can pull a mark far out, and the centre too.", "Densities of states are of both spins, and are converged to about 5%, except beside narrow peaks and in dips. Those at the Fermi level are averaged over about 0.1 eV, so beside a steep edge they take in its tail.", "The rest of the states lies in shells that aren't named, such as most elements' outer s, or in no orbital, as between the atoms. Most metals' empty p shells aren't projected on, so their neighbours' counts and shares take in part of that weight.", "The remaining notes are on the crystal's structure and ground state.", "r²SCAN puts the magnetic metals Cr, Fe and Co too low in energy beside many of their compounds, so one that has been made can seem unstable, most of all where that element is among its competing phases.", "r²SCAN can give a metal moments that are too large, or that the real one lacks, and can choose the wrong order."], "structure": {"cell": {"a": 3.899, "c": 15.581}, "sites": [["Cr", "1a", 0, 0, 0], ["Cr", "2g", 0, 0, 0.2496], ["Mn", "1b", 0, 0, 0.5], ["Pd", "1c", 0.5, 0.5, 0], ["Pd", "1d", 0.5, 0.5, 0.5], ["Pd", "2h", 0.5, 0.5, 0.2496], ["Pd", "4i", 0, 0.5, 0.1249], ["Pd", "4i", 0, 0.5, 0.3745]], "relaxed_in": "r²SCAN", "starting_structure": "a calculated one from the Alexandria database"}, "values": {"filled_shells": {"Cr 3d": {"electrons_per_atom": 4.8, "centre_eV": -1.84, "lower_mark_eV": -4.3, "upper_mark_eV": -0.3}, "Mn 3d": {"electrons_per_atom": 5.4, "centre_eV": -3.22, "lower_mark_eV": -4.8, "upper_mark_eV": -1.3}, "Pd 4d": {"electrons_per_atom": 9.3, "centre_eV": -2.77, "lower_mark_eV": -4.7, "upper_mark_eV": -0.7}}, "states_at_the_fermi_level_per_eV_per_atom": 1.26, "mean_states_per_eV_per_atom_in_ranges_from_the_fermi_level": {"−1.5 to 0 eV": 1.38, "−0.3 to 0 eV": 1.48, "0 to 0.3 eV": 0.75, "0 to 1.5 eV": 0.43}, "shares_at_the_fermi_level_percent": {"Pd 4d": 66, "Cr 3d": 25, "Mn 3d": 1, "the rest": 8}, "states_at_the_fermi_level_per_eV_per_atom_of_its_element": {"Cr 3d": 1.69, "Mn 3d": 0.18, "Pd 4d": 1.11}}, "ground_state": {"method": "r²SCAN", "program": "our DFT code", "energy_above_hull_meV_per_atom": 5, "magnetic_order": "antiferromagnetic"}, "notes_on_the_results": {"notes": ["Within 1.5 eV of the Fermi level the density of states, per eV and atom and averaged over about 0.1 eV, is highest (1.84) at the lower end of that range. Within 1.5 eV of the Fermi level it is lowest (0.18) at the upper end of that range."]}, "run_times": {"this_property": ["Our DFT code, r²SCAN single point with density of states (32 atoms, 147 k-points, 720-point k-mesh for the density of states, spin-polarised): 7.2 min on 16 vCPUs (Intel Xeon)."]}}